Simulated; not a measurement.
{"formula": "C10H22N2O4Zn", "space_group": "C2/c", "property": "refractive index and optical absorption", "method": {"name": "r²SCAN+rVV10 by independent particles, moved to HSE06's gap, without excitons, local fields, phonons or spin–orbit coupling", "program": "dft", "known_error": "In our tests on three crystals of molecules or rare-gas atoms the refractive index was 6 to 9% too high, partly because their relaxed cells are denser than the measured ones."}, "notes": ["The onsets rest on HSE06's gap, which is too narrow in such crystals, and leave out excitons, which lower a real edge and so take back much of that error, or reverse it. In our two tests, that gap lay 0.3 and 0.4 eV above the measured edge of absorption.", "Coordinates of k are in the reciprocal axes of the conventional cell.", "The remaining notes are on the crystal's structure and ground state.", "In a crystal of molecules, the gap in r²SCAN+rVV10 was typically 35 to 45% narrower than by G₀W₀ in our tests."], "values": {"refractive_index_at_long_wavelengths": 1.58, "electronic_permittivity": 2.49, "refractive_index_at_589_nm": 1.59, "refractive_index_at_589_nm_by_polarisation": {"along b": 1.57, "at 39° from a": 1.58, "at 32° from c": 1.63}, "birefringence_at_long_wavelengths": 0.055, "birefringence_at_589_nm": 0.058, "abbe_number": 65, "onset_of_direct_absorption_at_1_per_μm_eV": 6.77, "onset_above_band_gap_eV": 0.05, "onset_of_direct_absorption_at_10_per_μm_eV": 7.37, "direct_absorption_at_589_nm_per_μm": 0, "efficiency_of_an_ideal_solar_cell_0.5_μm_thick_by_direct_absorption_percent": 0.0}, "structure": {"cell": {"a": 14.805, "b": 7.161, "c": 11.991, "beta": 96.73}, "sites": [["N", "8f", 0.0908, 0.0364, 0.2175], ["H", "8f", -0.0032, 0.2063, 0.1215], ["H", "8f", 0.0751, 0.3329, 0.2148], ["H", "8f", 0.0757, 0.0119, 0.5439], ["H", "8f", 0.0849, 0.4233, 0.523], ["H", "8f", 0.1374, 0.0827, 0.3884], ["H", "8f", 0.1654, 0.1375, 0.6225], ["H", "8f", 0.17, 0.4092, 0.0538], ["H", "8f", 0.1787, 0.1046, 0.0955], ["H", "8f", 0.1913, 0.3995, 0.4663], ["H", "8f", 0.2036, 0.0734, 0.817], ["H", "8f", 0.2105, 0.1707, 0.2922], ["Zn", "4e", 0, 0.8224, 0.25], ["C", "8f", 0.0332, 0.2064, 0.2062], ["C", "8f", 0.1021, 0.3899, 0.8871], ["C", "8f", 0.1301, 0.0038, 0.6132], ["C", "8f", 0.1397, 0.5029, 0.9879], ["C", "8f", 0.165, 0.0563, 0.3096], ["O", "8f", 0.0343, 0.2826, 0.9004], ["O", "8f", 0.1347, 0.3999, 0.7962]], "relaxed_in": "r²SCAN+rVV10", "starting_structure": "a measured one from the Crystallography Open Database"}, "ground_state": {"method": "r²SCAN+rVV10", "program": "dft", "energy_above_hull_meV_per_atom": 107, "magnetic_order": "none"}, "notes_on_the_results": {"notes": ["Every transition is moved up by 1.30 eV, which makes the least direct gap 6.74 eV, as in HSE06. The band gap in HSE06 is 6.72 eV, and without phonons nothing is absorbed between the two.", "The transition across r²SCAN+rVV10's least direct gap, at a point near k = (0.6, 0.47, 0.27), is weak: its Kane energy 2|p|²/m is 0.02 eV, as a mean over polarisations. That is summed over the 2 transitions within about 0.03 eV of the lowest. The first transition at that point whose mean Kane energy is 1 eV or more lies 1.15 eV higher.", "The polarisations' onsets lie close together: their spread, from where one reaches 1 per μm to where all do, is 0.02 eV.", "Up to 14 eV, the mean ε₂, smoothed by 0.1 eV, has peaks of 2.1 at 8.1 eV, 2.0 at 10.1 eV and 2.6 at 12.4 eV.", "The remaining notes are on the crystal's structure and ground state.", "Its volume ends 8% smaller than in the measured structure from which it began. The calculation leaves out thermal and zero-point expansion."]}, "run_times": {"this_property": ["HSE06 single point with band energies (78 atoms, 15 k-points, bands at 7 k-points): 86 s on 16 vCPUs (Intel Xeon).", "r²SCAN+rVV10 single point with independent-particle optics (78 atoms, 30 k-points, 276 bands, k·p interpolation between the k-points): 28 s on 16 vCPUs (AMD EPYC).", "r²SCAN+rVV10 single point with independent-particle optics (78 atoms, 30 k-points, 1 k-point for the optics, 118 empty bands): 50 s on 16 vCPUs (Intel Xeon).", "Together these used 44 vCPU-minutes."]}}